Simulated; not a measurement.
{"formula": "TiGeO4", "space_group": "Cmmm", "property": "band gap under pressure", "method": {"name": "r²SCAN, from cells of slightly less and more volume with the shape and atoms relaxed, at 0 K", "program": "dft", "known_error": "In our tests of r²SCAN on nine mostly stiff crystals without moments, the gap's dE/d ln V was on average 1.0 eV from the measured one and its dE/dP 7 meV per GPa, though a soft crystal's error per GPa can be many times that."}, "notes": ["The remaining notes are on the crystal's structure and ground state.", "The gap in r²SCAN is typically 20 to 30% too narrow, by our tests."], "values": {"gap_slope_with_pressure_meV_per_GPa": 6.9, "gap_slope_with_log_volume_eV": -1.64, "least_direct_gap_slope_with_log_volume_eV": -1.64, "hydrostatic_bulk_modulus_GPa": 236}, "structure": {"cell": {"a": 6.384, "b": 6.42, "c": 2.894}, "sites": [["Ti", "2a", 0, 0, 0], ["Ge", "2c", 0.5, 0, 0.5], ["O", "4h", 0.2002, 0, 0.5], ["O", "4i", 0, 0.3098, 0]], "relaxed_in": "r²SCAN", "starting_structure": "a calculated one, made by putting other elements into a structure from the Materials Project or the Crystallography Open Database and relaxing it with the learned potential PET-OMat"}, "ground_state": {"method": "r²SCAN", "program": "dft", "energy_above_hull_meV_per_atom": 15, "band_gap_eV": 1.71, "magnetic_order": "none"}, "notes_on_the_results": {"notes": ["With 2% less and more volume (steps of 0.02 in ln V), and the shape and atoms relaxed, the pressure changes by +4.99 and −4.46 GPa, which is a bulk modulus of 236 GPa. Each 1% of volume changes a by 0.41%, b by 0.41% and c by 0.19%.", "The r²SCAN gap changes by +35 meV when squeezed and by −30 meV when stretched, so dE/d ln V is −1.64 eV and dE/dP is 6.9 meV per GPa.", "The gap stays direct, so the least direct gap has nearly the same slope."]}, "run_times": {"this_property": ["r²SCAN relaxation in a fixed cell, 6 runs (6 atoms, 576 k-points): from 6 s (1 step) to 11 s (4 steps) on 4 vCPUs (AMD EPYC), summing to 53 s.", "r²SCAN single point with band energies, 3 runs (6 atoms, 144 k-points, bands at 85 k-points): 5 to 6 s each on 4 vCPUs (AMD EPYC), summing to 16 s.", "Together these used 4.6 vCPU-minutes."]}}